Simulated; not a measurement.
{"formula": "B2O3", "space_group": "C2/m", "property": "Bader charges", "method": {"name": "r²SCAN+rVV10, with Bader's analysis of the density", "program": "our DFT code", "known_error": "In our tests on over 100 crystals, our DFT code's and VASP's mean charges of an element differed by 0.01 e in the median, and by about 0.3 e at most, in perchlorates, where our DFT code's match a calculation with all the electrons."}, "notes": ["A Bader charge is not an oxidation state: in a salt it's usually smaller, and in an alloy it also counts how the atoms share the space.", "Our own script averages the atoms' charges, and gives any maximum of the density on a bond between two like atoms of a non-metal or metalloid to those atoms.", "The remaining notes are on the crystal's structure and ground state.", "The gap in r²SCAN+rVV10 is typically 20 to 30% too narrow, by our tests."], "values": {"mean_charges_e": {"B": 2.45, "O": -1.63}, "mean_basin_volumes_Å3": {"B": 1.4, "O": 14.6}}, "structure": {"cell": {"a": 10.559, "b": 2.396, "c": 7.39, "beta": 94.79}, "sites": [["B", "4i", 0.1355, 0, 0.3215], ["B", "4i", 0.3367, 0, 0.1619], ["O", "4i", 0.1291, 0, 0.9148], ["O", "4i", 0.2628, 0, 0.3039], ["O", "4i", 0.429, 0, 0.6685]], "relaxed_in": "r²SCAN+rVV10", "starting_structure": "a calculated one from the Alexandria database"}, "ground_state": {"method": "r²SCAN+rVV10", "program": "our DFT code", "energy_above_hull_meV_per_atom": 119, "magnetic_order": "none"}, "notes_on_the_results": {"notes": ["The remaining notes are on the crystal's structure and ground state.", "The crystal lies 119 meV per atom above another structure of this formula, a measured one (COD 2105403) in space group Cmc2_1, whose strongest bonds, judged by their lengths, form a three-dimensional network."]}, "run_times": {"this_property": ["Our DFT code, r²SCAN+rVV10 single point with Bader charges (10 atoms, 432 k-points): 30 s on 4 vCPUs (Intel Xeon)."]}}